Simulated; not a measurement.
{"formula": "CuHg2AlS4", "space_group": "I-4", "property": "Seebeck coefficient against doping and temperature", "of": {"carriers": "electrons"}, "method": {"name": "Boltzmann equation at a constant relaxation time, on r²SCAN's bands with spin–orbit coupling", "program": "The DFT code and BoltzTraP2 26.3.1", "known_error": "In our tests on 18 doped crystals with gaps under 1 eV in r²SCAN, it missed 76 measured coefficients by 24 μV/K in the median, and nine in ten by under 100."}, "notes": ["BoltzTraP2 interpolated the bands from 168 k-points that symmetry leaves distinct, and misses further points near the edges by about 2 meV.", "The undoped values hang on the gap, and the coefficient above all on the assumption that electrons and holes have the same relaxation time. At 300 K they hold only for a perfect crystal, since a real one's defects can outnumber so few carriers. At 300 K the coefficient can be tens of μV/K off, since the sums count no state over 18 kT from the Fermi level.", "Each mass is that of one parabolic band with as many electrons and the same conductivity or Seebeck coefficient. Those are of the electrons alone, and count the undoped crystal's own among them.", "The values without an axis are for grains of all orientations side by side.", "While one sign of carrier conducts, the coefficient depends on how the relaxation time changes with energy, and not on its length. The second set of values has scattering in proportion to the density of states, which in doped crystals missed measurements by more, nearly always falling short, and sometimes had the wrong sign.", "The highest power factor is sought among the dopings of 10¹⁷ to 10²¹ per cm³ that give the coefficient the carriers' own sign, and leave the Fermi level within 0.5 eV of the gap.", "Doping only moves the Fermi level in the static crystal's bands, which is crude at 10²¹ per cm³. Phonon drag and polarons are left out, and whether the crystal can be so doped or so heated isn't calculated.", "The remaining notes are on the crystal's structure and ground state.", "r²SCAN puts Cu's and Ag's filled d levels too high, so such a compound's gap is typically 0.6 to 1.1 eV too narrow, and can close."], "caution": "Some of these results are doubtful; see the notes after them.", "values": {"net_doping_per_cm3": [1e+18, 1e+19, 1e+20, 1e+21], "seebeck_coefficient_microvolt_per_K": {"300 K": [-223, -80, -26, null], "600 K": [-305, -147, -53, null], "900 K": [-220, -190, -79, null]}, "seebeck_coefficient_with_scattering_by_density_of_states_microvolt_per_K": {"300 K": [-165, -37, -3, null], "600 K": [-245, -84, -7, null], "900 K": [-201, -121, -16, null]}, "seebeck_coefficient_by_axis_microvolt_per_K": {"a": {"300 K": [-223, -80, -27, null], "600 K": [-305, -148, -53, null], "900 K": [-222, -190, -80, null]}, "c": {"300 K": [-223, -80, -26, null], "600 K": [-304, -147, -51, null], "900 K": [-217, -188, -76, null]}}, "conductivity_over_relaxation_time_1e18_per_ohm_m_s": {"300 K": [0.21, 1.8, 11, null], "600 K": [0.2, 1.6, 10, null], "900 K": [0.59, 1.6, 9.9, null]}, "conductivity_over_relaxation_time_by_axis_1e18_per_ohm_m_s": {"a": {"300 K": [0.23, 1.9, 11, null], "600 K": [0.21, 1.7, 11, null], "900 K": [0.63, 1.7, 11, null]}, "c": {"300 K": [0.18, 1.5, 8.9, null], "600 K": [0.17, 1.4, 8.7, null], "900 K": [0.51, 1.3, 8.4, null]}}, "undoped_seebeck_coefficient_microvolt_per_K": {"300 K": -665, "600 K": -318, "900 K": -213}, "undoped_seebeck_coefficient_with_scattering_by_density_of_states_microvolt_per_K": {"300 K": -765, "600 K": -350, "900 K": -213}, "undoped_seebeck_coefficient_by_axis_microvolt_per_K": {"a": {"300 K": -668, "600 K": -321, "900 K": -215}, "c": {"300 K": -658, "600 K": -310, "900 K": -209}}, "undoped_conductivity_over_relaxation_time_1e18_per_ohm_m_s": {"300 K": 0.00018, "600 K": 0.061, "900 K": 0.52}, "undoped_conductivity_over_relaxation_time_by_axis_1e18_per_ohm_m_s": {"a": {"300 K": 0.0002, "600 K": 0.065, "900 K": 0.56}, "c": {"300 K": 0.00016, "600 K": 0.053, "900 K": 0.45}}, "undoped_carriers_of_each_sign_per_cm3": {"300 K": 760000000000000.0, "600 K": 3e+17, "900 K": 3.1e+18}, "fermi_level_above_the_conduction_band_bottom_eV": {"300 K": [0.01, 0.12, 0.42, null], "600 K": [-0.05, 0.1, 0.41, null], "900 K": [-0.04, 0.06, 0.39, null]}, "conductivity_mass_in_electron_masses": {"300 K": [0.13, 0.16, 0.27, null], "600 K": [0.15, 0.17, 0.27, null], "900 K": [0.18, 0.19, 0.28, null]}, "seebeck_mass_in_electron_masses": {"300 K": [0.12, 0.13, 0.19, null], "600 K": [0.13, 0.14, 0.19, null], "900 K": [0.14, 0.15, 0.2, null]}, "highest_power_factor_over_relaxation_time_1e10_W_per_m_K2_s": {"300 K": 1.3, "600 K": 3.6, "900 K": 6.6}, "doping_at_that_power_factor_per_cm3": {"300 K": 4e+18, "600 K": 1e+19, "900 K": 4e+19}, "seebeck_coefficient_at_that_power_factor_microvolt_per_K": {"300 K": -134, "600 K": -129, "900 K": -122}, "gap_of_these_bands_eV": 0.47}, "structure": {"cell": {"a": 5.648, "c": 10.938}, "sites": [["Cu", "2a", 0, 0, 0], ["Hg", "2b", 0, 0, 0.5], ["Hg", "2c", 0, 0.5, 0.25], ["Al", "2d", 0, 0.5, 0.75], ["S", "8g", 0.2057, 0.2531, 0.8745]], "relaxed_in": "r²SCAN", "starting_structure": "a calculated one from the Alexandria database"}, "ground_state": {"method": "r²SCAN", "program": "dft", "energy_above_hull_meV_per_atom": 16, "magnetic_order": "none"}, "notes_on_the_results": {"notes": ["The undoped crystal's own electrons and holes change the coefficient by 10 μV/K or more up to 10¹⁸ per cm³ at 600 K and up to 10¹⁹ at 900 K, and the second set's often at heavier doping and lower temperature too. Those values hang on the gap, and on giving electrons and holes the same relaxation time. r²SCAN usually makes a gap too narrow. HSE06 gives these bands a gap of 1.33 eV.", "The bands have a gap of 0.47 eV, against a gap of 0.50 eV without spin–orbit coupling.", "Within 0.3 eV of their bottom, the conduction bands have minima at Γ (one valley).", "A null Seebeck coefficient at one doping is where the Fermi level would lie over 0.5 eV beyond the gap, which wasn't calculated."]}, "run_times": {"this_property": ["r²SCAN+SOC single point with band energies, 4 runs (8 atoms, 5×5×5 k-mesh): from 11 s (bands at 15 k-points) to 30 s (bands at 109 k-points) on 16 vCPUs (AMD EPYC), summing to 73 s.", "BoltzTraP2, band interpolation and Boltzmann transport (8 atoms, 12 bands, 168 irreducible k-points): 16 s on 4 vCPUs (AMD EPYC).", "BoltzTraP2, band interpolation and search for valleys (8 atoms, 12 bands, 168 irreducible k-points): 15 s on 4 vCPUs (AMD EPYC).", "Together these used 22 vCPU-minutes."]}}